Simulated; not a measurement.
{"formula": "CaMnSnBr6", "space_group": "P-31c", "property": "effective masses", "method": {"name": "r²SCAN+U+rVV10 without spin–orbit coupling or phonons, as the bare bands' conductivity masses, averaged over each edge's carriers at 300 K", "program": "The DFT code and BoltzTraP2 26.3.1", "known_error": "We have no test on magnets, whose masses depend strongly on the functional and the U."}, "notes": ["A carrier's mass is the harmonic mean over directions.", "The distance to the next band is the least at one k-point, among the states within 0.1 eV of the edge.", "Spin–orbit coupling on its heavy atoms can change the masses markedly.", "The moments are held in their order, which a real crystal may have lost at 300 K. Another order, even of nearly the same energy, can halve or double a heavy mass.", "These masses can depend strongly on the U, and with the same U two codes differed by a quarter in one of our tests. Real carriers in such a crystal may hop as small polarons, which are left out.", "Coordinates of k are in the reciprocal axes of the conventional cell.", "The remaining notes are on the crystal's structure and ground state.", "In our tests on five chlorides and bromides, the gap in r²SCAN with a U was up to 1.5 eV too narrow.", "With spin–orbit coupling a gap in r²SCAN+U+rVV10 is usually too narrow, so it needn't be nearer the real one than the gap without.", "r²SCAN+U+rVV10 can choose the wrong magnetic order, or give one to a crystal that really has none."], "structure": {"cell": {"a": 7.085, "c": 12.779}, "sites": [["Ca", "2c", "1/3", "2/3", 0.25], ["Mn", "2d", "2/3", "1/3", 0.25], ["Sn", "2b", 0, 0, 0], ["Br", "12i", 0.0195, 0.3609, 0.6277]], "relaxed_in": "r²SCAN+U+rVV10 (U = 1.7 eV on Mn)", "starting_structure": "a calculated one from the Alexandria database"}, "values": {"electron_mass_mₑ": 0.74, "electron_masses_by_direction_mₑ": {"in the ab plane": 0.84, "along c": 0.59}, "electron_density_of_states_mass_mₑ": 1.1, "effective_density_of_conduction_states_at_300_K_per_cm3": 2.9e+19, "conduction_bottom_at": "near k = (0.33, 0.33, 0.49)", "distance_to_the_next_conduction_band_of_its_spin_eV": 0.23, "hole_mass_mₑ": 1.3, "hole_masses_by_direction_mₑ": {"in the ab plane": 1.6, "along c": 0.96}, "hole_density_of_states_mass_mₑ": 2.3, "effective_density_of_valence_states_at_300_K_per_cm3": 8.7e+19, "valence_top_at": "Γ", "distance_to_the_next_valence_band_of_its_spin_eV": 0.44}, "ground_state": {"method": "r²SCAN+U+rVV10", "program": "dft", "energy_above_hull_meV_per_atom": 37, "magnetic_order": "antiferromagnetic"}, "run_times": {"this_property": ["r²SCAN+U+rVV10 single point with band energies, 5 runs (18 atoms, 75 k-points, spin-polarised): from 39 s (bands at 24 k-points) to 3.5 min (bands at 320 k-points) on 16 vCPUs (Intel Xeon), summing to 11 min.", "BoltzTraP2, band interpolation and Boltzmann transport (18 atoms, 12 bands, 257 irreducible k-points): 5 s on 4 vCPUs (AMD EPYC).", "Together these used 2.8 vCPU-hours."]}}